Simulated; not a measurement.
{"title": "On HfF₄(100), one Hf atom takes 1 I in exchange for the surface's halide", "sort": "ligand exchange", "process": "A model of a step in thermal atomic layer etching. Materials and reagents are varied systematically, so this pair needn't be a known or workable etch.", "surface": "HfF₄(100). The reacting atom is one of the top Hf atoms, chosen for its low coordination. It starts with 6 F as neighbours, of which 1 F is terminal.", "notation": "Each energy is that of its equation's right side less the left, so it's negative where energy is released. What isn't in square brackets is a gas.", "series": [{"series": "On fluorides and fluorinated surfaces, a metal atom takes 1 I in exchange for the surface's halide", "what_changes": "the surface", "here": "HfF₄(100)"}, {"series": "On surfaces of HfF₄, a metal atom takes 1 I in exchange for the surface's halide", "what_changes": "the face or the site", "here": "HfF₄(100)"}, {"series": "On HfF₄(100), one Hf atom takes 1 of an anionic ligand in exchange for the surface's halide", "what_changes": "the ligand", "here": "I"}, {"series": "On HfF₄(100), one Hf atom takes one I after another", "what_changes": "their number", "here": 1}], "method": {"slab": "The slab was cut from the crystal, at r²SCAN+rVV10's lattice, as a stoichiometric and nonpolar one whose ending the learned potential PET-MAD chose. Both its sides were relaxed in r²SCAN+rVV10 before its lowest atoms were held. For this record DFT relaxed all but the 54 held atoms of the slab's 160 (Hf₃₂F₁₂₈), in a periodic cell of 12.51 by 12.51 Å at 104° (1.52 nm²) that is 32.5 Å high.", "dft": "Plane-wave PAW DFT in our DFT code, with a cutoff of 570 eV (around which the plane waves fade out), the Γ point alone, Gaussian smearing of 0.02 eV and a dipole correction. Each gas is one molecule in a box, at the same cutoff. Structures were converged on r²SCAN+rVV10's own forces, to 0.03 eV/Å unless a doubt says otherwise, by our optimiser, in which a learned potential only chooses the next point. Each energy is then a single point with a search for lower electronic states, magnetic ones included. The values in HSE06-D3(BJ), rev-vdW-DF2, RPBE and ωB97M-V are such single points on r²SCAN+rVV10's structures, and not those methods' own minima or saddles. RPBE has no dispersion term, so can put a state that dispersion binds, as it does a large adsorbed molecule, far too high.", "search": "Each changed surface was searched with the potential PET-MAD-S 1.6, learned from r²SCAN without spin, with D3(BJ) added, in 144 to 480 relaxations from random starts, short hot dynamics, ligands placed anew and hops of anions. Only forms in which every ligand is whole and bonded to the reacting atom, and no other metal atom has moved by over 1.6 Å, were counted. Those counts include a deeper search, from new starts and with more moves of anions, for the surface without its Hf atom and 4 F. The vacancy was also searched without the limit on moves, which gained 0.1 eV at most. Molecules' shapes and spins were searched with the learned potential OrbMol-v2. DFT relaxed the lowest one or few of each, and its own lowest is given. A lower form may exist.", "crystal": "The bulk crystal is HfF₄ in the space group C2/c, relaxed in r²SCAN+rVV10, with a 3×3×4 mesh of k-points."}, "known_errors": ["This sort missed our check against the temperatures at which chlorosilanes and TiCl₄ begin to etch fluoride powders, which tests only an order. Over 17 cases, the energy of an atom's whole removal from one flat face in r²SCAN+rVV10 put 28 of 38 like pairs (74%) in the measured order, where the mark was 75% and chance gives 50%. Those cases rest on seven slabs, and no other ligand or sort of surface was tested.", "A search with twice the effort and another seed led DFT to a form of one of the changed surfaces over 0.1 eV lower in 11 of 46 repeated cases (by up to 1.33 eV). Those repeats were made without any deeper search. On halides, slabs with 1.5 to 2.1 times the atoms changed 12 cases' energies by 0.076 eV on average (2.1% of their mean size), and by at most 0.22. VASP, on the same structures and where it found the same total moments, changed 26 cases' energies by 0.035 eV on average (1.3% of their mean size), and by at most 0.18. A finer k-mesh changed 24 cases' energies by 0.007 eV on average (0.2% of their mean size), and by at most 0.08.", "With two or more ligands on the atom, one search alone can miss a far lower form. ", "Molecules and crystals passed our check of the changes between like cases, against measured or tabulated enthalpies, which include the vibrations that these energies lack. r²SCAN+rVV10's mean errors, with their shares of the enthalpies' mean size, were 0.17 eV (5%) for 19 sublimations of halides, 0.10 eV (9%) for 13 gaseous dimers and adducts, 0.31 eV (33%) for 9 gas reactions that each exchange two to four F for Cl (half of it from InF₃ alone) and 0.33 eV (35%) for 4 reactions that form gaseous acetylacetonates. In the first two groups its values mostly lie above the enthalpies. On r²SCAN+rVV10's structures the four shares were 4, 8, 50 and 52% in HSE06-D3(BJ); 11, 10, 39 and 46% in rev-vdW-DF2; 43, 42, 41 and 53% in RPBE; 4, 5, 35 and 24% in ωB97M-V.", "Energies are electronic ones, extrapolated to no smearing, with no zero-point, thermal or entropy terms and no spin–orbit coupling. They hold for this slab and coverage, and the slab's size wasn't varied for this case.", "These are differences between minima. No barrier was calculated, nor any decomposition of the ligands, and each gas is the one written molecule, though some would condense or form larger ones."], "values": [{"quantity": "energy to take up the last ligand from its acid", "definition": "[the starting surface] + HI → [the surface with 1 I on its Hf atom and 1 F fewer] + HF", "eV": {"r²SCAN+rVV10": 0.39, "HSE06-D3(BJ)": 0.22, "rev-vdW-DF2": 0.42, "RPBE": 0.59, "ωB97M-V": 0.38}, "agreement": "The 4 methods with dispersion agree on the sign, and span 0.20 eV, or 51% of r²SCAN+rVV10's value. RPBE, without dispersion, has the same sign as r²SCAN+rVV10."}, {"quantity": "energy for the atom to leave with its ligands", "definition": "[the surface with 1 I on its Hf atom and 1 F fewer] → [the surface without its Hf atom and 4 F] + HfF₃I", "eV": {"r²SCAN+rVV10": 3.57, "HSE06-D3(BJ)": 3.23, "rev-vdW-DF2": 2.63, "RPBE": 0.56, "ωB97M-V": 3.62}, "agreement": "The 4 methods with dispersion agree on the sign, and span 0.99 eV, or 28% of r²SCAN+rVV10's value. RPBE, without dispersion, has the same sign as r²SCAN+rVV10."}, {"quantity": "energy for the atom to leave as its plain halide", "definition": "[the starting surface] → [the surface without its Hf atom and 4 F] + HfF₄", "eV": {"r²SCAN+rVV10": 3.65, "HSE06-D3(BJ)": 3.23, "rev-vdW-DF2": 2.69, "RPBE": 0.81, "ωB97M-V": 3.69}, "agreement": "The 4 methods with dispersion agree on the sign, and span 1.00 eV, or 27% of r²SCAN+rVV10's value. RPBE, without dispersion, has the same sign as r²SCAN+rVV10."}, {"quantity": "energy of the whole removal from this site", "definition": "[the starting surface] + HI → [the surface without its Hf atom and 4 F] + HfF₃I + HF", "eV": {"r²SCAN+rVV10": 3.96, "HSE06-D3(BJ)": 3.45, "rev-vdW-DF2": 3.05, "RPBE": 1.15, "ωB97M-V": 4.0}, "agreement": "The 4 methods with dispersion agree on the sign, and span 0.95 eV, or 24% of r²SCAN+rVV10's value. RPBE, without dispersion, has the same sign as r²SCAN+rVV10."}, {"quantity": "energy of the whole removal from the bulk crystal", "definition": "[one Hf atom's share of the bulk crystal] + HI → HfF₃I + HF", "eV": {"r²SCAN+rVV10": 3.04, "HSE06-D3(BJ)": 2.6, "rev-vdW-DF2": 2.34, "RPBE": 0.83, "ωB97M-V": 3.09}, "agreement": "The 4 methods with dispersion agree on the sign, and span 0.75 eV, or 25% of r²SCAN+rVV10's value. RPBE, without dispersion, has the same sign as r²SCAN+rVV10."}, {"quantity": "energy to take up the last ligand from another reagent", "definition": "[the starting surface] + SiI₄ → [the surface with 1 I on its Hf atom and 1 F fewer] + SiFI₃", "eV": {"r²SCAN+rVV10": -0.18, "HSE06-D3(BJ)": -0.15, "rev-vdW-DF2": -0.08, "RPBE": 0.11, "ωB97M-V": -0.19}, "agreement": "The 4 methods with dispersion agree on the sign, and span 0.11 eV, or 61% of r²SCAN+rVV10's value. RPBE, without dispersion, has the opposite sign to r²SCAN+rVV10."}, {"quantity": "energy of the whole removal from this site by that reagent", "definition": "[the starting surface] + SiI₄ → [the surface without its Hf atom and 4 F] + HfF₃I + SiFI₃", "eV": {"r²SCAN+rVV10": 3.39, "HSE06-D3(BJ)": 3.08, "rev-vdW-DF2": 2.55, "RPBE": 0.67, "ωB97M-V": 3.43}, "agreement": "The 4 methods with dispersion agree on the sign, and span 0.88 eV, or 26% of r²SCAN+rVV10's value. RPBE, without dispersion, has the same sign as r²SCAN+rVV10."}], "states": {"about": "All of these are r²SCAN+rVV10's, unless a key names another method. An atom's number is its place in the cell, and a bonded neighbour is any atom within about 1.3 times the sum of the covalent radii. A slab's gap and edges are those of the whole thin slab at its k-points, surface states and underside included, so they aren't the material's own. Where a molecule has no bound empty level, its LUMO is a state of its box. The dipole is the whole cell's, and is positive where its positive end is on top. Numbers differ from state to state. Positions are those of the reacting atom, its ligands and their bonded neighbours, or of the atoms around a vacancy, with the vacuum along +z.", "each": [{"state": "the starting surface", "formula": "Hf₃₂F₁₂₈", "bonded_neighbours_Å": {"Hf30": "F148 1.87, F128 2.01, F134 2.02, F117 2.02, F139 2.04, F109 2.11"}, "bonds_that_tie_it_to_the_surface_Å": {"Hf30": [2.01, 2.02, 2.02, 2.04, 2.11]}, "bader_charges_e": {"Hf30": 2.91}, "gap_eV": {"r²SCAN+rVV10": 6.05, "HSE06-D3(BJ)": 7.61}, "band_edges_from_the_vacuum_eV": {"r²SCAN+rVV10": {"highest_filled": -10.83, "lowest_empty": -4.78}, "HSE06-D3(BJ)": {"highest_filled": -11.99, "lowest_empty": -4.38}}, "dipole_e_Å": 0.0, "positions_Å": "Hf30 4.20 6.51 17.83; F109 5.38 6.00 16.17; F117 4.10 4.52 18.15; F128 5.95 7.34 18.35; F134 3.69 8.34 17.14; F139 2.76 6.08 16.46; F148 3.32 6.80 19.46"}, {"state": "the surface with 1 I on its Hf atom and 1 F fewer", "formula": "Hf₃₂IF₁₂₇", "other_starts_relaxed_by_dft_lie_higher_by_eV": [0.03, 0.33, 0.38], "bonded_neighbours_Å": {"Hf30": "F128 2.00, F134 2.02, F117 2.03, F139 2.04, F109 2.11, I160 2.68"}, "bonds_that_tie_it_to_the_surface_Å": {"Hf30": [2.0, 2.02, 2.03, 2.04, 2.11]}, "ligands'_bonds_to_metal_atoms_Å": ["I: I160–Hf30 2.68"], "rise_from_its_starting_place_Å": 0.01, "bader_charges_e": {"Hf30": 2.74, "I160": -0.46}, "gap_eV": {"r²SCAN+rVV10": 3.16, "HSE06-D3(BJ)": 4.02}, "band_edges_from_the_vacuum_eV": {"r²SCAN+rVV10": {"highest_filled": -7.8, "lowest_empty": -4.64}, "HSE06-D3(BJ)": {"highest_filled": -8.26, "lowest_empty": -4.24}}, "dipole_e_Å": 0.11, "positions_Å": "Hf30 4.18 6.52 17.85; F109 5.37 6.02 16.18; F117 4.10 4.51 18.09; F128 5.95 7.33 18.35; F134 3.70 8.35 17.14; F139 2.77 6.09 16.45; I160 2.87 6.88 20.15"}, {"state": "HI", "formula": "HI", "bonded_neighbours_Å": {"H1": "I2 1.61"}, "bader_charges_e": {"H1": -0.06, "I2": 0.06}}, {"state": "HF", "formula": "HF", "bonded_neighbours_Å": {"H1": "F2 0.92"}, "bader_charges_e": {"H1": 0.72, "F2": -0.72}}, {"state": "the surface without its Hf atom and 4 F", "formula": "Hf₃₁F₁₂₄", "other_starts_relaxed_by_dft_lie_higher_by_eV": [0.05, 0.13, 0.31], "bonded_neighbours_Å": {"F136": "Hf30 1.91", "F115": "Hf24 1.88", "Hf21": "F126 1.88, F138 1.89, F108 2.01, F109 2.11, F125 2.13, F112 2.14", "Hf24": "F115 1.88, F140 1.89, F141 2.03, F116 2.07, F121 2.11, F130 2.13", "Hf29": "F143 1.86, F129 2.03, F123 2.05, F128 2.06, F127 2.06, F137 2.08", "Hf22": "F52 2.02, F50 2.03, F112 2.04, F53 2.04, F45 2.08, F118 2.08, F111 2.09", "F126": "Hf21 1.88", "Hf25": "F139 1.88, F131 1.91, F122 2.13, F141 2.14, F117 2.15, F114 2.16, F108 2.20"}, "gap_eV": {"r²SCAN+rVV10": 5.8, "HSE06-D3(BJ)": 7.39}, "dipole_e_Å": -0.1, "positions_Å": "Hf21 -1.84 -3.47 17.81; Hf22 -2.16 -6.42 15.01; Hf24 2.93 2.53 17.92; Hf25 -0.41 0.39 17.89; Hf29 2.57 10.26 16.90; F115 2.97 4.06 19.01; F126 -1.27 -4.56 19.22; F136 2.88 6.15 16.21"}, {"state": "HfF₃I", "formula": "HfIF₃", "bonded_neighbours_Å": {"Hf1": "F4 1.88, F3 1.88, F2 1.88, I5 2.69"}, "bader_charges_e": {"Hf1": 2.61, "F2": -0.68, "F3": -0.68, "F4": -0.68, "I5": -0.56}, "homo_lumo_gap_eV": {"r²SCAN+rVV10": 5.5, "HSE06-D3(BJ)": 6.26}, "positions_Å": "Hf1 8.30 8.23 7.93; F2 8.43 9.49 6.55; F3 8.21 6.52 7.17; F4 9.86 8.33 8.98; I5 6.12 8.70 9.44"}, {"state": "HfF₄", "formula": "HfF₄", "bonded_neighbours_Å": {"Hf1": "F5 1.89, F2 1.89, F4 1.89, F3 1.89"}, "bader_charges_e": {"Hf1": 2.78, "F5": -0.69}}, {"state": "SiI₄", "formula": "SiI₄", "bonded_neighbours_Å": {"Si1": "I5 2.44, I3 2.44, I2 2.44, I4 2.44"}, "bader_charges_e": {"Si1": 2.04, "I5": -0.51}}, {"state": "SiFI₃", "formula": "SiI₃F", "bonded_neighbours_Å": {"Si1": "F2 1.58, I5 2.42, I3 2.42, I4 2.42"}, "bader_charges_e": {"Si1": 2.5, "F2": -0.87, "I5": -0.54}}]}, "run_times": ["r²SCAN+rVV10 relaxation in our DFT code, with the learned potential PET-MAD choosing the steps, 13 runs (155 to 160 atoms): 59 to 176 s each on 16 vCPUs (AMD EPYC, Intel Xeon).", "r²SCAN+rVV10 single point in our DFT code, with a search for lower electronic states, 13 runs (155 to 160 atoms): 144 to 290 s each on 16 vCPUs (AMD EPYC).", "search for low forms with the learned potential PET-MAD and D3(BJ), 3 runs (155 to 160 atoms): 1,399 to 5,680 s each on 16 vCPUs (AMD EPYC, Intel Xeon).", "search for low forms with the learned potential PET-MAD and D3(BJ), 3 runs (155 to 160 atoms): 2,916 to 3,122 s each on 32 vCPUs (AMD EPYC).", "rev-vdW-DF2 single point in our DFT code, with a search for lower electronic states, 4 runs (155 to 160 atoms): 68 to 107 s each on 16 vCPUs (AMD EPYC).", "RPBE single point in our DFT code, with a search for lower electronic states, 4 runs (155 to 160 atoms): 55 to 114 s each on 16 vCPUs (AMD EPYC).", "HSE06-D3(BJ) single point in our DFT code, with a search for lower electronic states, 3 runs (155 to 160 atoms): 23 to 29 s each on one H200.", "ωB97M-V single point in our DFT code, with a search for lower electronic states, 3 runs (155 to 160 atoms): 69 to 75 s each on one H200.", "search for a molecule's low forms with the learned potential OrbMol-v2, 6 runs (2 to 5 atoms): 9 to 22 s each on 8 vCPUs (AMD EPYC, Intel Xeon).", "r²SCAN+rVV10 relaxation of a molecule in our DFT code, with the learned potential OrbMol-v2 choosing the steps, 6 runs (2 to 5 atoms): 12 to 32 s each on 16 vCPUs (AMD EPYC).", "r²SCAN+rVV10 single point of a molecule in our DFT code, with a search for lower electronic states, 6 runs (2 to 5 atoms): 32 to 70 s each on 8 vCPUs (AMD EPYC).", "rev-vdW-DF2 single point of a molecule in our DFT code, with a search for lower electronic states, 6 runs (2 to 5 atoms): 18 to 51 s each on 8 vCPUs (AMD EPYC).", "RPBE single point of a molecule in our DFT code, with a search for lower electronic states, 6 runs (2 to 5 atoms): 9 to 20 s each on 8 vCPUs (AMD EPYC).", "HSE06-D3(BJ) single point of a molecule in our DFT code, with a search for lower electronic states, 2 runs (2 atoms): 19 to 23 s each on 8 vCPUs (AMD EPYC).", "ωB97M-V single point of a molecule in our DFT code, with a search for lower electronic states, 2 runs (2 atoms): 66 to 90 s each on 8 vCPUs (AMD EPYC).", "HSE06-D3(BJ) single point in our DFT code, with a search for lower electronic states (155 atoms): 26 s on one H100.", "ωB97M-V single point in our DFT code, with a search for lower electronic states (155 atoms): 77 s on one H100.", "HSE06-D3(BJ) single point of a molecule in our DFT code, with a search for lower electronic states, 4 runs (5 atoms): 11 to 17 s each on one H200.", "ωB97M-V single point of a molecule in our DFT code, with a search for lower electronic states, 3 runs (5 atoms): 18 to 20 s each on one H200.", "ωB97M-V single point of a molecule in our DFT code, with a search for lower electronic states (5 atoms): 17 s on one H100.", "r²SCAN+rVV10 single point of the bulk crystal in our DFT code, with a search for lower electronic states (30 atoms): 32 s on 16 vCPUs (AMD EPYC).", "rev-vdW-DF2 single point of the bulk crystal in our DFT code, with a search for lower electronic states (30 atoms): 13 s on 16 vCPUs (AMD EPYC).", "RPBE single point of the bulk crystal in our DFT code, with a search for lower electronic states (30 atoms): 12 s on 16 vCPUs (AMD EPYC).", "HSE06-D3(BJ) single point of the bulk crystal in our DFT code, with a search for lower electronic states (30 atoms): 26 s on one H200.", "ωB97M-V single point of the bulk crystal in our DFT code, with a search for lower electronic states (30 atoms): 43 s on one H200."]}